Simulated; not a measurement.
{"formula": "Rb3Fe2I8", "space_group": "P1", "property": "magnetic ordering temperature, exchange couplings and magnons", "method": {"name": "r²SCAN+U+rVV10 (U = 2.5 eV on Fe) fit to collinear orders' energies, with a classical Monte Carlo", "program": "The DFT code and UppASD 6.0.2", "known_error": "On oxides and fluorides with a U it was mostly too low, and came within a quarter of the measured ordering temperature for 7 of 9 in our first test but only 1 of 11 in a second, where it gave 0.1 to 2 times the measured one, and it was far too high for a ferromagnetic iodide."}, "notes": ["These values belong to the calculated collinear order, which may well not be the real one, and another order would have others.", "The couplings are from the energies of collinear orders, with the relaxed crystal held. 16 runs were made, in cells of up to 52 atoms. The k-meshes have 12 to 18 points.", "The model leaves out anisotropy, which can hold a collinear order against a small gain.", "The Curie–Weiss temperature is much rougher than an ordering temperature, and can have the wrong sign where couplings compete.", "A coupling's neighbours are the number of such pairs that an atom of its first site has, on average.", "With a U the couplings and magnons may still be too strong. Classical spins order too low, which can hide that in the temperature.", "An element's sites are numbered as they come in the structure.", "The values leave out spin–orbit coupling.", "The remaining notes are on the crystal's structure and ground state.", "In our tests on five chlorides and bromides, the gap in r²SCAN with a U was up to 1.5 eV too narrow.", "r²SCAN+U+rVV10 can choose the wrong magnetic order, or give one to a crystal that really has none.", "With a U, an order of the d orbitals can distort a crystal far more than it really does."], "caution": "Some of these results are doubtful; see the notes after them.", "values": {"neel_temperature_K": null, "mean_field_temperature_K": null, "curie_weiss_temperature_K": -57, "model_keeps_the_order": false, "magnon_bandwidth_meV": null, "mean_spins_with_what_they_induce_μB": {"Fe1": 5.0, "Fe2": 4.0}, "chief_couplings": [{"pair": "Fe1–Fe2", "distance_Å": 5.6, "neighbours": 1, "spins": "opposed", "J_meV": -0.53}, {"pair": "Fe1–Fe2", "distance_Å": 6.21, "neighbours": 1, "spins": "opposed", "J_meV": 0.13}, {"pair": "Fe1–Fe2", "distance_Å": 6.44, "neighbours": 1, "spins": "parallel", "J_meV": 0.19}, {"pair": "Fe1–Fe2", "distance_Å": 6.65, "neighbours": 1, "spins": "parallel", "J_meV": -0.11}, {"pair": "Fe1–Fe1", "distance_Å": 8.08, "neighbours": 2, "spins": "opposed", "J_meV": -4.22}, {"pair": "Fe1–Fe1", "distance_Å": 8.13, "neighbours": 2, "spins": "opposed", "J_meV": -3.92}, {"pair": "Fe1–Fe1", "distance_Å": 8.17, "neighbours": 2, "spins": "parallel", "J_meV": -3.27}, {"pair": "Fe2–Fe2", "distance_Å": 8.08, "neighbours": 2, "spins": "opposed", "J_meV": -0.32}, {"pair": "Fe2–Fe2", "distance_Å": 8.13, "neighbours": 2, "spins": "opposed", "J_meV": -0.21}, {"pair": "Fe2–Fe2", "distance_Å": 8.17, "neighbours": 2, "spins": "parallel", "J_meV": -0.27}]}, "structure": {"cell": {"a": 8.082, "b": 8.134, "c": 10.903, "alpha": 69.17, "beta": 70.47, "gamma": 60.49}, "sites": [["Rb", "1a", 0, 0, 0], ["Rb", "1a", 0.1323, 0.1648, 0.4206], ["Rb", "1a", 0.3883, 0.4008, 0.7846], ["Fe", "1a", 0.6133, 0.5996, 0.1773], ["Fe", "1a", 0.779, 0.7871, 0.6166], ["I", "1a", 0.4059, 0.8669, 0.7018], ["I", "1a", 0.4275, 0.968, 0.097], ["I", "1a", 0.4956, 0.4182, 0.1016], ["I", "1a", 0.5719, 0.5099, 0.4297], ["I", "1a", 0.8446, 0.9813, 0.732], ["I", "1a", 0.9064, 0.8865, 0.3562], ["I", "1a", 0.9776, 0.499, 0.0827], ["I", "1a", 0.9871, 0.4098, 0.6987]], "relaxed_in": "r²SCAN+U+rVV10 (U = 2.5 eV on Fe)", "starting_structure": "a calculated one from the Alexandria database"}, "ground_state": {"method": "r²SCAN+U+rVV10", "program": "dft", "energy_above_hull_meV_per_atom": 46, "magnetic_order": "antiferromagnetic"}, "notes_on_the_results": {"notes": ["They are fitted to E = −Σ J e·e over pairs of unit vectors, so a positive J favours parallel spins. There are 10 couplings, out to 8.2 Å, which take in those of longer bonds. The fit misses the energies by 0.00 meV per spin, where those energies span 9.1 meV per spin.", "All of one atom's couplings add up to: Fe1 +10.2, Fe2 +1.00 meV. In such a sum each counts as positive where it favours this order. In the model, parallel spins lie 9.1 meV per spin above this order, with the structure held.", "Cooled in UppASD, the model ends in a spiral or canted state, 0.68 meV per spin below this order. That gain is 19.4% of the cooled state's energy. In that state the Fe1–Fe1 pairs at 8.13 Å that are opposed in this order have a mean cosine of −0.50, and the Fe1–Fe1 pairs at 8.17 Å that are parallel in this order have a mean cosine of −0.22.", "In a classical Monte Carlo (UppASD) the cooled state orders at 15 K, against 45 K in mean field. Since that state isn't the collinear order that was calculated, neither of its temperatures is given as a value.", "With the same couplings, quantum spins that all had one S would have mean-field and Curie–Weiss temperatures (S + 1)/S times as large as these classical ones. But the model's moments differ in size, and if the real spins do too, no such factor holds.", "The remaining notes are on the crystal's structure and ground state.", "The crystal's relaxation began in space group R-3m with 13 atoms in the primitive cell, and didn't keep that symmetry."]}, "run_times": {"this_property": ["r²SCAN+U+rVV10 single point, 16 runs (spin-polarised): from 58 s (26 atoms, 18 k-points) to 5.8 min (52 atoms, 12 k-points) on 16 vCPUs, summing to 33 min.", "UppASD, classical Heisenberg Monte Carlo temperature scan with the model's ground state (4 spins and 20 couplings per cell, supercells of some thousands of spins): 33 s on 16 vCPUs (Intel Xeon).", "Together these used 9.0 vCPU-hours."]}}